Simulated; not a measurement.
{"material": "amorphous SiO₂/largely crystalline HfO₂ with an oxide layer of 50% Ba and 50% Tl", "family": "dipole layers between amorphous silica and largely crystalline hafnia", "design": {"dopant": "Tl", "codopant": "Ba", "share": 50}, "added_cations_1e14_per_cm2": {"Ba": 3.63, "Tl": 3.63}, "method": "Learned potentials made this structure. NEP89 quenched the two films, and PET-MAD relaxed them, and then, with every mass set to 25 u, melted the middle of the stack at 5000 K, held it at 3200 K for 4.5 ps, cooled it to 1400 K in 9 ps and then to 100 K, and relaxed it. r²SCAN at 500 eV (PAW, Γ point, dipole correction) then relaxed it for up to 12 steps, towards 0.12 eV/Å. Atoms tagged 0 stayed where the potentials put them, and those tagged 2 moved as one body. The undoped stacks' and crystalline oxides' values were calculated beforehand in the DFT code, with the same PAW files. A threshold shift is the vacuum step of a blank, which is the same stack with a layer of HfO₂, less this stack's.", "check_against_measurements": "This method missed its check: for six elements, differences between mean shifts were 0.32 V off, where 0.25 was allowed and predicting no change gives 0.44. That supports a large change's direction, and not its size. The other quantities are unchecked. No measured shift was compared for Ba. No measured shift was compared for Tl.", "limits": "There is no silicon channel, gate metal or fixed charge, and the layer was put at the interface by hand. The potentials have no explicit long-range electrostatics. PET-MAD's energies favour large dipoles more than r²SCAN's do, so it probably exaggerates differences between layers. The slab's free faces can set its gap. The melt's height is fixed by an assumed volume for each oxide, which the added thickness mostly repeats.", "note": "This is one small glass. Its step scatters from glass to glass by 0.6 to 1.2 V, depending on the layer, so only the mean of many is a prediction. A state's shares are as the DFT code divides it among the atoms, and another division would give other shares.", "zero_of_the_shifts": "The blank only adds HfO₂ to HfO₂, which should shift nothing, yet its vacuum step lies 0.26 ± 0.05 V from that of the stack with no layer, for an unknown cause. So the zero of these shifts is unsure by about that much, and those from the blank were mostly more negative than the measured ones.", "threshold_shift_of_all_cells_V": {"mean": -1.198, "standard_error": 0.087, "cells": 123, "mean_from_the_stack_with_no_layer": -0.944}, "r2SCAN": {"vacuum_step_hafnia_less_silica_eV": -1.285, "slab_gap_eV": 3.161, "highest_filled_state_shares": {"O": 0.74, "Si": 0.02, "Hf": 0.02, "Ba": 0.01, "Tl": 0.21}, "lowest_empty_state_shares": {"O": 0.32, "Si": 0.02, "Hf": 0.04, "Ba": 0.05, "Tl": 0.57}, "threshold_shift_V": -0.391, "largest_force_left_eV_per_angstrom": 0.706, "dopants": {"Ba": {"effective_coordination_number": 5.94, "oxygen_bond_angstrom": 2.752, "share_of_its_oxygens_on_Si": 0.45, "share_of_its_oxygens_on_Hf": 0.64}, "Tl": {"effective_coordination_number": 2.7, "oxygen_bond_angstrom": 2.547, "share_of_its_oxygens_on_Si": 0.67, "share_of_its_oxygens_on_Hf": 0.42}}, "Si_O_Si_bridges": 44, "oxygens_on_one_Si": 8, "O_O_bonds": 0}, "structure_from_the_learned_potentials": {"cell_angstrom": [10.5, 10.5, 30.0], "elements": "O O O O Si O O Si Si Si O O Si O O O O Si Si O O O O O Si Si O Si O O O O O Si Si Si O Si Si Si Si O O O O O O Si O O O O O O O O O O Si Si Si O O Si O O Si O O O Si O O O Hf O O Hf O O O Hf O O Hf O Hf Hf O O O O Hf Hf Hf O O O Hf Hf O O O O O O O Hf Hf Hf Hf O O Hf Hf O O O O Hf O O Hf Hf O Hf O Hf O O O Hf O O O O O O Hf O O O O O O O Ba O Tl Tl O O Tl Ba Ba Tl O Ba", "tags": "01001011111001110110111010011010100000000111001001101010000100000110111021211212122221222112111221122222221111111222111112112112121212122222121111111111111111", "positions_angstrom": [[6.782, 2.084, 7.7], [9.657, 7.818, 10.911], [2.41, 1.189, 8.498], [6.141, 0.869, 5.461], [10.087, 6.748, 12.068], [6.708, 7.78, 6.729], [4.066, 4.335, 12.791], [10.385, 2.038, 11.145], [9.914, 4.896, 9.919], [6.851, 8.76, 12.092], [2.808, 2.651, 14.253], [4.824, 8.987, 5.582], [7.979, 6.825, 7.147], [4.952, 1.861, 12.509], [4.543, 5.968, 10.422], [6.709, 5.447, 14.482], [10.348, 5.186, 8.383], [2.332, 0.482, 9.94], [8.387, 7.296, 10.028], [9.706, 1.882, 8.103], [1.337, 1.381, 10.828], [8.084, 9.451, 12.824], [8.46, 5.642, 10.117], [5.014, 4.557, 7.898], [5.109, 0.733, 11.347], [10.426, 5.354, 6.767], [1.465, 5.712, 6.315], [7.023, 6.168, 15.933], [2.014, 9.417, 9.602], [2.702, 5.34, 8.593], [0.286, 5.527, 11.174], [10.083, 3.88, 6.211], [10.03, 3.336, 10.225], [9.359, 0.531, 8.937], [7.016, 2.098, 6.088], [4.957, 0.007, 6.189], [5.346, 5.989, 5.639], [6.513, 0.741, 8.558], [1.21, 9.049, 8.221], [5.143, 7.518, 6.249], [9.977, 2.309, 6.557], [7.108, 8.086, 10.602], [10.185, 2.35, 12.683], [8.613, 6.231, 16.006], [9.336, 6.486, 6.272], [7.905, 10.429, 8.576], [3.676, 0.413, 10.762], [2.366, 6.455, 7.466], [0.948, 1.643, 6.222], [5.639, 9.843, 11.992], [6.094, 1.117, 10.095], [7.331, 5.355, 7.336], [8.688, 6.163, 12.794], [8.602, 1.874, 5.748], [4.419, 3.643, 10.26], [1.222, 7.476, 8.011], [6.362, 3.542, 5.688], [3.753, 7.246, 7.112], [2.174, 0.802, 6.902], [4.906, 4.709, 11.459], [5.979, 4.816, 6.617], [10.334, 9.829, 8.496], [5.356, 10.391, 7.787], [4.13, 4.898, 9.214], [1.809, 9.721, 6.874], [5.272, 3.009, 14.911], [4.275, 2.876, 13.664], [3.577, 0.885, 6.081], [9.362, 0.901, 10.515], [6.445, 4.914, 11.943], [7.076, 5.984, 13.004], [8.545, 7.534, 8.467], [7.749, 5.493, 22.713], [9.741, 3.64, 19.747], [2.497, 6.612, 23.009], [2.546, 6.751, 20.896], [2.19, 3.769, 19.816], [9.499, 1.36, 23.01], [7.726, 1.8, 18.709], [7.747, 8.019, 22.52], [0.871, 8.812, 15.48], [4.247, 4.028, 24.109], [4.239, 2.771, 22.526], [5.998, 7.984, 24.472], [2.497, 1.363, 23.011], [5.966, 7.116, 20.807], [5.999, 6.61, 23.004], [4.247, 9.277, 24.107], [2.5, 5.178, 24.539], [7.726, 7.092, 18.72], [9.797, 9.153, 19.966], [0.744, 8.018, 22.523], [8.009, 8.082, 20.348], [2.716, 0.192, 19.122], [3.995, 3.01, 20.349], [6.001, 5.176, 24.533], [0.746, 2.769, 22.528], [4.629, 9.876, 19.79], [5.978, 0.655, 18.931], [5.999, 1.361, 23.009], [9.498, 2.733, 24.481], [2.495, 7.985, 24.479], [5.998, 10.425, 24.536], [2.499, 10.427, 24.537], [4.247, 0.246, 22.717], [7.747, 2.768, 22.525], [1.586, 5.675, 16.196], [6.109, 5.844, 18.996], [7.928, 2.909, 20.409], [0.756, 2.573, 20.392], [4.069, 8.034, 20.42], [6.411, 7.672, 16.071], [2.269, 9.219, 20.379], [0.748, 9.274, 24.108], [7.748, 9.273, 24.106], [9.499, 10.423, 24.537], [9.56, 6.777, 20.886], [2.901, 9.45, 17.564], [6.279, 5.212, 17.042], [4.845, 8.6, 16.949], [7.413, 9.873, 19.591], [7.748, 0.244, 22.719], [0.799, 7.798, 20.346], [1.862, 7.609, 16.598], [9.497, 7.982, 24.475], [9.267, 0.311, 18.922], [9.366, 10.47, 17.07], [7.75, 4.027, 24.106], [5.958, 1.92, 20.741], [9.497, 5.176, 24.535], [4.091, 1.747, 18.718], [0.748, 4.025, 24.112], [4.67, 4.478, 19.257], [5.997, 2.736, 24.477], [4.594, 7.338, 18.536], [0.748, 0.242, 22.718], [0.75, 5.491, 22.719], [2.497, 2.735, 24.482], [9.5, 6.61, 23.006], [4.239, 8.021, 22.523], [9.434, 1.423, 20.913], [4.247, 5.495, 22.718], [3.636, 7.755, 15.665], [0.98, 7.369, 18.439], [7.276, 4.662, 20.014], [0.814, 1.075, 18.936], [8.838, 8.73, 15.204], [2.574, 1.461, 20.918], [7.405, 2.907, 15.799], [7.896, 1.389, 12.965], [5.718, 10.385, 17.133], [0.595, 7.118, 13.208], [2.404, 8.754, 13.347], [3.634, 4.03, 16.769], [1.069, 4.406, 13.756], [1.006, 0.702, 15.95], [6.349, 7.44, 12.932], [9.837, 5.434, 18.008]]}, "structure_after_r2SCAN": {"cell_angstrom": [10.5, 10.5, 30.0], "elements": "O O O O Si O O Si Si Si O O Si O O O O Si Si O O O O O Si Si O Si O O O O O Si Si Si O Si Si Si Si O O O O O O Si O O O O O O O O O O Si Si Si O O Si O O Si O O O Si O O O Hf O O Hf O O O Hf O O Hf O Hf Hf O O O O Hf Hf Hf O O O Hf Hf O O O O O O O Hf Hf Hf Hf O O Hf Hf O O O O Hf O O Hf Hf O Hf O Hf O O O Hf O O O O O O Hf O O O O O O O Ba O Tl Tl O O Tl Ba Ba Tl O Ba", "tags": "01001011111001110110111010011010100000000111001001101010000100000110111021211212122221222112111221122222221111111222111112112112121212122222121111111111111111", "positions_angstrom": [[6.782, 2.084, 7.7], [9.803, 7.811, 10.807], [2.41, 1.189, 8.498], [6.141, 0.869, 5.461], [10.237, 6.75, 11.967], [6.708, 7.78, 6.729], [4.176, 4.26, 12.79], [10.457, 2.014, 11.144], [9.992, 4.869, 9.921], [6.975, 8.634, 12.217], [2.781, 2.387, 13.947], [4.824, 8.987, 5.582], [7.979, 6.825, 7.147], [5.086, 1.771, 12.498], [4.583, 5.934, 10.443], [7.316, 5.11, 14.406], [10.348, 5.186, 8.383], [2.39, 0.452, 9.942], [8.478, 7.269, 10.031], [9.706, 1.882, 8.103], [1.407, 1.354, 10.834], [8.206, 9.285, 12.982], [8.542, 5.617, 10.122], [5.014, 4.557, 7.898], [5.195, 0.624, 11.364], [10.426, 5.354, 6.767], [1.465, 5.712, 6.315], [8.149, 5.592, 15.728], [2.06, 9.397, 9.577], [2.702, 5.34, 8.593], [0.433, 5.519, 11.11], [10.083, 3.88, 6.211], [10.104, 3.314, 10.229], [9.359, 0.531, 8.937], [7.016, 2.098, 6.088], [4.957, 0.007, 6.189], [5.346, 5.989, 5.639], [6.513, 0.741, 8.558], [1.21, 9.049, 8.221], [5.143, 7.518, 6.249], [9.977, 2.309, 6.557], [7.226, 8.013, 10.702], [10.221, 2.286, 12.681], [9.721, 5.425, 15.606], [9.336, 6.486, 6.272], [7.905, 10.429, 8.576], [3.755, 0.356, 10.741], [2.366, 6.455, 7.466], [0.948, 1.643, 6.222], [5.763, 9.742, 12.025], [6.139, 1.063, 10.107], [7.331, 5.355, 7.336], [8.842, 6.182, 12.671], [8.602, 1.874, 5.748], [4.434, 3.62, 10.233], [1.222, 7.476, 8.011], [6.362, 3.542, 5.688], [3.753, 7.246, 7.112], [2.174, 0.802, 6.902], [4.988, 4.643, 11.444], [5.979, 4.816, 6.617], [10.334, 9.829, 8.496], [5.356, 10.391, 7.787], [4.13, 4.898, 9.214], [1.809, 9.721, 6.874], [5.222, 2.871, 14.915], [4.283, 2.754, 13.603], [3.577, 0.885, 6.081], [9.41, 0.886, 10.518], [6.533, 4.846, 11.91], [7.273, 5.847, 12.977], [8.545, 7.534, 8.467], [9.333, 4.955, 22.63], [11.336, 3.117, 19.618], [4.081, 6.074, 22.927], [4.108, 6.212, 20.814], [3.771, 3.146, 19.544], [11.083, 0.823, 22.928], [9.325, 1.221, 18.623], [9.331, 7.482, 22.438], [2.22, 8.541, 15.138], [5.831, 3.491, 24.027], [5.823, 2.234, 22.444], [7.582, 7.447, 24.39], [4.081, 0.826, 22.928], [7.55, 6.562, 20.739], [7.584, 6.073, 22.922], [5.831, 8.74, 24.025], [4.084, 4.64, 24.457], [9.227, 6.635, 18.608], [11.358, 8.602, 19.964], [2.328, 7.481, 22.441], [9.569, 7.544, 20.29], [4.267, -0.309, 19.028], [5.596, 2.433, 20.253], [7.585, 4.639, 24.451], [2.33, 2.232, 22.446], [6.172, 9.325, 19.669], [7.569, 0.078, 18.832], [7.583, 0.823, 22.927], [11.082, 2.196, 24.399], [4.079, 7.448, 24.396], [7.582, 9.887, 24.454], [4.083, 9.889, 24.455], [5.831, -0.292, 22.635], [9.331, 2.231, 22.443], [2.452, 5.521, 15.956], [7.636, 5.337, 18.927], [9.52, 2.355, 20.296], [2.327, 2.053, 20.285], [5.619, 7.515, 20.371], [7.745, 7.158, 15.967], [3.827, 8.666, 20.233], [2.332, 8.736, 24.026], [9.332, 8.736, 24.024], [11.083, 9.886, 24.455], [11.117, 6.208, 20.793], [4.333, 9.04, 17.389], [7.517, 4.722, 16.972], [6.189, 8.04, 16.914], [8.97, 9.332, 19.584], [9.333, -0.294, 22.637], [2.35, 7.228, 20.247], [3.058, 7.347, 16.399], [11.081, 7.444, 24.393], [10.848, -0.266, 18.876], [10.886, 9.683, 17.082], [9.334, 3.489, 24.023], [7.543, 1.385, 20.646], [11.081, 4.638, 24.453], [5.714, 1.196, 18.634], [2.333, 3.488, 24.03], [6.188, 4.084, 19.436], [7.581, 2.199, 24.395], [6.086, 6.81, 18.505], [2.333, -0.295, 22.636], [2.334, 4.953, 22.637], [4.081, 2.198, 24.4], [11.084, 6.072, 22.924], [5.823, 7.483, 22.441], [11.018, 0.919, 20.843], [5.831, 4.957, 22.636], [4.905, 6.978, 15.862], [2.453, 6.853, 18.331], [8.925, 4.081, 19.678], [2.36, 0.523, 18.883], [9.913, 8.457, 15.026], [4.148, 0.934, 20.839], [7.262, 2.129, 15.826], [8.024, 1.25, 12.957], [7.23, 9.786, 17.051], [0.718, 7.175, 13.118], [2.908, 8.155, 12.76], [4.639, 4.362, 16.988], [1.101, 4.351, 13.872], [2.456, 0.407, 15.861], [6.465, 7.271, 13.008], [11.117, 4.952, 17.85]]}, "run_times": ["melt and quench of 2 cells with the learned potential PET-MAD, 64 runs (158 atoms): 1,939 to 5,186 s each on 4 vCPUs (AMD EPYC, Intel Xeon).", "r²SCAN relaxation, 123 runs (158 atoms): 122 to 1,612 s each on 16 vCPUs (AMD EPYC, Intel Xeon).", "HSE06 single point, 4 runs (158 atoms): 371 to 1,193 s each on 16 vCPUs (AMD EPYC, Intel Xeon)."]}